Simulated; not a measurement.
{"material": "amorphous Pb₄₈Te₅₂ oxide", "family": "optical oxide films and glasses", "design": {"base": "Pb", "second": "Te", "second_percent": 52, "third": null, "third_percent": 0, "fourth": null, "fourth_percent": 0}, "nominal_atomic_percent": {"O": 60.32, "Pb": 19.05, "Te": 20.63}, "method": "One cell of this glass, which learned potentials quenched from the melt and DFT then relaxed. One cell's values scatter about the glass's. Springs kept the hot anions from pairing. So fast a quench leaves more disorder than a real glass has, and the composition may really crystallise or unmix. VASP then calculated the cells in r²SCAN+rVV10 at one k-point, without spin. A cell counts as relaxed if no force is over 0.15 eV/Å. A learned potential proposes how the ions follow a strain or a field, and directions in which it slides are pinned. That can leave one cell's modulus a fifth too high. The moduli are Voigt's averages, an upper bound. Neighbours are counted within 1.32 times the cation's usual distance to its three nearest anions, and their means are over the cations. The mean bond length averages each kind of bond's median. The formation energy is from the elements' crystals and molecules, whose runs had their own cutoff and k-meshes, with no correction. The electrons' responses are plain r²SCAN's. The spectrum is of independent electrons on a finer mesh, with the empty bands raised by HSE06's shift. Tauc's line is fitted where α is 30,000 to 200,000 per cm, and no gap is given where it ends well below the cells' lowest transitions. The index is at 633 nm, from ε∞ in a finite field, with that spectrum's dispersion.", "check_against_measurements": {"summary": "Against measurements on dense films and bulk glasses of oxides and oxynitrides, this method's mean error, and its root-mean-square error in a change, were: density 1% low and 5% (45 cases); Young's modulus 18% low and 21% (29 cases); index 1% high and 3% (34 cases); dielectric constant κ 3% low and 37% (76 cases); Tauc gap 13% low and 23% (31 cases, and 1 with no value). Over amorphous materials of all sorts, they were 1% high and 2% for 50 bond lengths, and 1% high and 13% for 53 coordination numbers. No formation energy or thermal conductivity was compared.", "properties": {"density": {"bar": "met", "least_change_taken_as_resolved": "12%"}, "Young's modulus": {"bar": "missed, with an error in a change of 21% (23% among films), against a bar of 11% and 64% for predicting no change", "least_change_taken_as_resolved": "26%"}, "refractive index": {"bar": "missed, with an error in a change of 4.1% among films, against a bar of 3.5% and 19% for predicting no change", "least_change_taken_as_resolved": "7%"}, "dielectric constant κ": {"bar": "missed, with an error in a change of 37% (45% among films), against a bar of 15% and 90% for predicting no change", "least_change_taken_as_resolved": "57%"}, "Tauc gap": {"bar": "missed, with an error in a change of 23%, against a bar of 9% and 39% for predicting no change", "least_change_taken_as_resolved": "26%"}, "mean bond length": {"bar": "missed, with an error in a change of 2.7% among films, against a bar of 2% and 22% for predicting no change", "least_change_taken_as_resolved": "4%"}, "mean coordination number": {"bar": "missed, with an error in a change of 13% (15% among films), against a bar of 10% and 69% for predicting no change", "least_change_taken_as_resolved": "17%"}}}, "atoms_in_the_cell": {"O": 59, "Pb": 19, "Te": 20}, "density_g_per_cm3": 6.697, "youngs_modulus_gpa": 23.289, "mean_coordination": 4.436, "mean_bond_length_angstrom": 2.279, "formation_energy_ev_per_atom": -1.212, "static_dielectric_constant": 19.791, "refractive_index": 2.162, "tauc_gap_ev": 3.574, "bulk_modulus_gpa": 22.829, "shear_modulus_gpa": 8.755, "electronic_dielectric_constant": 4.381, "hse06_gap_between_levels_at_gamma_ev": 3.66, "failures": [], "structure_from_the_learned_potential": {"cubic_cell_side_angstrom": 12.251, "positions_angstrom": {"O": [[4.868, 10.209, 0.533], [2.525, 2.096, 5.872], [4.691, 5.597, 5.621], [8.852, 11.144, 10.99], [6.816, 7.4, 5.002], [0.162, 2.058, 8.525], [1.171, 4.589, 7.167], [3.886, 11.541, 5.349], [8.555, 9.422, 3.29], [2.392, 11.782, 0.477], [1.502, 4.706, 11.91], [2.909, 9.878, 2.238], [9.796, 1.254, 12.057], [2.697, 8.168, 12.019], [3.828, 3.582, 3.766], [6.12, 2.864, 2.131], [9.083, 4.087, 0.216], [6.297, 11.4, 10.409], [12.028, 2.893, 1.132], [0.813, 6.406, 9.159], [1.275, 9.657, 10.174], [0.629, 7.257, 4.947], [4.378, 0.06, 7.945], [7.047, 1.98, 7.402], [7.785, 9.563, 8.365], [3.388, 7.738, 9.33], [4.874, 0.656, 0.2], [10.593, 5.923, 11.024], [8.49, 2.758, 9.868], [12.017, 5.541, 2.002], [2.439, 6.252, 1.862], [11.659, 11.559, 1.867], [2.993, 9.824, 7.486], [8.999, 11.763, 4.794], [11.274, 1.591, 3.496], [3.986, 7.863, 4.106], [6.285, 8.466, 10.594], [0.356, 1.211, 11.382], [8.824, 5.777, 3.585], [6.52, 11.463, 3.57], [10.959, 12.18, 9.731], [3.265, 4.813, 8.974], [10.845, 9.082, 9.802], [2.527, 1.984, 10.07], [1.01, 11.9, 4.14], [6.154, 7.22, 8.169], [10.25, 10.533, 7.465], [9.952, 7.135, 5.859], [12.24, 8.499, 7.574], [6.256, 4.272, 8.719], [11.07, 9.538, 4.897], [5.227, 1.785, 5.123], [5.479, 1.811, 10.076], [0.764, 3.653, 3.727], [6.165, 4.453, 12.062], [8.885, 6.98, 0.789], [10.609, 4.408, 5.293], [0.497, 8.743, 2.754], [5.555, 5.52, 2.48]], "Pb": [[8.796, 9.161, 5.915], [2.046, 2.437, 0.193], [8.524, 11.748, 8.796], [5.114, 5.953, 9.956], [2.126, 9.567, 4.316], [2.283, 5.511, 4.179], [7.465, 7.306, 2.609], [4.517, 2.69, 8.117], [0.82, 9.906, 0.747], [6.17, 12.134, 5.829], [6.071, 4.055, 4.367], [10.804, 6.979, 8.868], [4.167, 7.945, 1.63], [10.887, 3.132, 11.229], [7.388, 2.327, 11.966], [7.101, 9.961, 12.051], [0.193, 2.864, 6.112], [1.988, 7.485, 7.376], [11.164, 11.746, 5.528]], "Te": [[5.058, 7.429, 5.662], [3.501, 1.786, 4.318], [7.873, 3.431, 8.229], [11.833, 10.075, 8.56], [5.036, 4.136, 1.294], [0.972, 6.208, 0.644], [3.951, 11.522, 1.521], [8.321, 11.273, 3.092], [11.399, 3.715, 2.728], [0.438, 0.644, 2.637], [3.059, 9.197, 10.463], [6.04, 8.998, 8.779], [1.397, 4.579, 9.064], [8.803, 5.784, 11.634], [10.524, 11.855, 11.558], [1.028, 0.85, 9.628], [2.913, 11.614, 6.985], [4.707, 0.186, 10.568], [9.106, 5.496, 5.422], [11.465, 7.937, 3.928]]}}, "structure_relaxed_by_dft": {"cubic_cell_side_angstrom": 12.26, "positions_angstrom": {"O": [[4.852, 10.199, 0.501], [2.528, 2.118, 5.86], [4.627, 5.62, 5.596], [8.872, 11.191, 11.008], [6.782, 7.371, 5.009], [0.369, 1.983, 8.476], [1.124, 4.609, 7.192], [3.848, 11.643, 5.338], [8.524, 9.437, 3.302], [2.426, 11.839, 0.469], [1.451, 4.714, 11.891], [2.881, 9.898, 2.19], [9.826, 1.278, 12.026], [2.73, 8.097, 11.963], [3.817, 3.559, 3.745], [6.137, 2.895, 2.153], [9.124, 4.117, 0.253], [6.306, 11.372, 10.376], [12.044, 2.896, 1.145], [0.815, 6.406, 9.183], [1.285, 9.586, 10.129], [0.651, 7.292, 4.937], [4.314, 0.059, 7.958], [7.111, 1.95, 7.426], [7.822, 9.514, 8.443], [3.439, 7.756, 9.261], [4.956, 0.606, 0.203], [10.599, 5.971, 11.088], [8.478, 2.835, 9.888], [12.057, 5.529, 2.01], [2.444, 6.229, 1.806], [11.7, 11.556, 1.896], [2.958, 9.855, 7.39], [8.959, 11.751, 4.818], [11.256, 1.6, 3.467], [3.99, 7.912, 4.114], [6.248, 8.439, 10.603], [0.388, 1.277, 11.384], [8.83, 5.834, 3.579], [6.486, 11.447, 3.627], [11.031, 12.17, 9.748], [3.216, 4.784, 9.009], [10.861, 9.127, 9.822], [2.613, 1.975, 10.139], [0.998, 11.957, 4.178], [6.229, 7.176, 8.201], [10.26, 10.534, 7.477], [9.956, 7.119, 5.884], [12.221, 8.501, 7.595], [6.212, 4.241, 8.712], [11.079, 9.539, 4.895], [5.221, 1.81, 5.145], [5.524, 1.782, 10.086], [0.764, 3.622, 3.713], [6.217, 4.497, 12.104], [8.834, 7.015, 0.776], [10.64, 4.445, 5.234], [0.487, 8.739, 2.743], [5.524, 5.535, 2.486]], "Pb": [[8.821, 9.145, 5.974], [2.059, 2.47, 0.234], [8.49, 11.737, 8.809], [5.108, 5.937, 9.955], [2.128, 9.582, 4.31], [2.292, 5.49, 4.126], [7.43, 7.329, 2.62], [4.426, 2.681, 8.18], [0.837, 9.926, 0.759], [6.151, 12.17, 5.899], [6.05, 4.071, 4.382], [10.803, 7.003, 8.912], [4.155, 7.943, 1.606], [10.925, 3.174, 11.263], [7.432, 2.332, 11.968], [7.096, 9.948, 12.046], [0.226, 2.846, 6.103], [1.944, 7.472, 7.353], [11.133, 11.763, 5.524]], "Te": [[5.034, 7.438, 5.66], [3.513, 1.764, 4.323], [7.848, 3.447, 8.236], [11.844, 10.089, 8.562], [5.065, 4.146, 1.295], [0.951, 6.212, 0.632], [3.972, 11.52, 1.502], [8.272, 11.276, 3.122], [11.405, 3.715, 2.734], [0.435, 0.656, 2.658], [3.065, 9.164, 10.44], [6.064, 8.949, 8.783], [1.352, 4.58, 9.077], [8.807, 5.79, 11.661], [10.543, 11.88, 11.556], [1.139, 0.827, 9.693], [2.861, 11.654, 6.966], [4.74, 0.172, 10.587], [9.122, 5.497, 5.398], [11.482, 7.945, 3.929]]}}, "run_times": ["melt and quench on the learned potential PET-MAD-S 1.6 (with VASP's single points, to correct its pressure), 6 runs (98 to 101 atoms): 4,454 to 5,126 s each on 4 vCPUs (Intel Xeon).", "r²SCAN+rVV10 relaxation in VASP, 6 runs (98 to 101 atoms): 620 to 4,064 s each on 16 vCPUs (AMD EPYC, Intel Xeon).", "r²SCAN response to a field in VASP, 3 runs (98 to 101 atoms): 1,217 to 2,697 s each on 16 vCPUs (AMD EPYC, Intel Xeon).", "r²SCAN+rVV10 force constants in VASP, 3 runs (98 to 101 atoms): 852 to 1,118 s each on 16 vCPUs (AMD EPYC, Intel Xeon).", "r²SCAN+rVV10 elastic constants in VASP, 6 runs (98 to 101 atoms): 1,243 to 1,609 s each on 16 vCPUs (AMD EPYC, Intel Xeon).", "HSE06 levels in VASP, 4 runs (98 to 101 atoms): 313 to 456 s each on 16 vCPUs (AMD EPYC, Intel Xeon).", "r²SCAN optical spectrum in VASP, 4 runs (98 to 101 atoms): 744 to 2,589 s each on 16 vCPUs (AMD EPYC, Intel Xeon).", "r²SCAN response to a field in VASP, with no result: 7,435 s on 16 vCPUs (AMD EPYC)."]}